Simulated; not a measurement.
{"formula": "Rb2TiSb2", "space_group": "Ibam", "property": "spin–orbit splittings at the band edges", "method": {"name": "r²SCAN with spin–orbit coupling", "program": "dft", "known_error": "In our tests on 11 semiconductors with no atom heavier than tellurium, r²SCAN's split-off energies were typically 5% under the measured ones (in Carrier and Wei, arXiv:cond-mat/0403409), while its gaps are usually too narrow, and its spin splittings have had only one test against measurement (Sakano et al., arXiv:1205.3005)."}, "notes": ["The bands, and so the gap, were made self-consistent with spin–orbit coupling, with no atom moved.", "The crystal has an inversion, which with time reversal keeps every level twofold, so no band's spins are split.", "Coordinates of k are in the reciprocal axes of the conventional cell."], "caution": "The crystal's structure or ground state is in some doubt; see the notes after the results.", "structure": {"cell": {"a": 7.751, "b": 14.779, "c": 6.977}, "sites": [["Rb", "8j", 0.1589, 0.3507, 0], ["Ti", "4a", 0, 0, 0.25], ["Sb", "8j", 0.1802, 0.1004, 0]], "relaxed_in": "r²SCAN+rVV10", "starting_structure": "a guess, made by putting other elements into another crystal's structure, and relaxing or resizing it with learned potentials"}, "values": {"r²SCAN_gap_without_the_coupling_eV": 0.37, "r²SCAN_gap_with_the_coupling_eV": 0.37, "valence_top_at": "zone-boundary point k = (0, 1, 0)", "conduction_bottom_at": "near k = (0, 1, 0.08)", "valence_spin_splitting_meV": 0, "valence_spin_splitting_coefficient_α_eV_Å": 0, "conduction_spin_splitting_meV": 0, "conduction_spin_splitting_coefficient_α_eV_Å": 0}, "ground_state": {"method": "r²SCAN+rVV10", "program": "dft", "energy_above_hull_meV_per_atom": 3, "magnetic_order": "none"}, "notes_on_the_results": {"notes": ["Without the coupling, neither edge is a threefold level that lies clear of the other bands, so no split-off energy is given.", "The remaining notes are on the crystal's structure and ground state.", "In r²SCAN+rVV10, a gap as narrow as this crystal's is often half the real one, or less."]}, "run_times": {"this_property": ["r²SCAN single point, 2 runs (10 atoms): 12 s (32 k-points) and 19 s (96 k-points) on 4 vCPUs (Intel Xeon).", "r²SCAN single point with band energies (10 atoms, 72 k-points, bands at 76 k-points): 9 s on 16 vCPUs (Intel Xeon).", "r²SCAN single point with band energies, 3 runs (10 atoms, 72 k-points): from 20 s (bands at 19 k-points) to 24 s (bands at 20 k-points) on 4 vCPUs (Intel Xeon), summing to 67 s.", "r²SCAN+SOC single point with band energies (10 atoms, 48 k-points, with a search for the band edges over many further k-points): 8 s on 16 vCPUs (AMD EPYC).", "Together these used 11 vCPU-minutes."]}}